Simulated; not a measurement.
{"formula": "Sr2ScSbO6", "space_group": "P2_1/c", "property": "point defect", "of": {"defect": "Mg on Sc's site"}, "method": {"name": "HSE06 supercell at one k-point, with the atoms held where r²SCAN left them after a search in PBEsol, and corrected for its size", "program": "VASP 6.6.1, with our DFT code for the band gap and the permittivities, and pydefect 0.10.1 for the correction", "known_error": "Only two deep acceptors' levels were checked, which were 0.06 and 0.13 eV deeper than measured; it binds localised holes less deeply than our study in r²SCAN, by up to 2 eV in the widest gaps."}, "notes": ["Charges from +3 to −1 were calculated, in a supercell of 80 atoms whose images lie 11.4 Å apart. There, at one mean-value k-point, away from Γ, VASP relaxed 15 defect structures with PBEsol, and then, with r²SCAN, the best at each charge that the defect held. A relaxation stops, often at its first step in the second functional, once it is predicted to gain under 4 meV more in the first or 8 meV in the second, and that gain is counted. One that runs out of steps may have up to 50 meV left. The size correction (after Kumagai and Oba) uses a static permittivity of 18 to 21 by axis.", "VASP then ran HSE06 on three of the defect's structures and on the perfect cell, with the atoms held. Those are the states that were stable in r²SCAN or might become so, and the hybrid hasn't tested any other charge. The valence-band top is the perfect cell's highest level, moved by r²SCAN's step from its k-point to the true top, and the gap of 5.7 eV is HSE06's by our DFT code. These values leave out spin–orbit coupling, which hardly changes the ground state's gap.", "This Mg has no valence electron left to give once the defect's charge is −1, so at +1 the further holes are on the host's atoms. Only the nearest neighbours are listed, so longer bonds may be left out.", "The remaining notes are on the crystal's structure and ground state.", "The gap in r²SCAN is typically 20 to 30% too narrow, by our tests."], "caution": "Some of these results are doubtful; see the notes after them.", "values": {"host_band_gap_eV": 5.71, "stable_charges": null, "transition_levels": [{"charges": "+1/-1", "above_valence_band_eV": null, "below_conduction_band_eV": null}]}, "structure": {"cell": {"a": 5.7, "b": 5.689, "c": 9.848, "beta": 125.3}, "sites": [["Sr", "4e", 0.254, 0.0167, 0.7503], ["Sc", "2a", 0, 0, 0], ["Sb", "2d", 0.5, 0, 0.5], ["O", "4e", 0.2001, 0.0074, 0.2568], ["O", "4e", 0.2641, 0.7212, 0.0296], ["O", "4e", 0.3098, 0.2333, 0.0297]], "relaxed_in": "r²SCAN", "starting_structure": "a calculated one from the Materials Project"}, "ground_state": {"method": "r²SCAN", "program": "our DFT code", "energy_above_hull_meV_per_atom": 0, "magnetic_order": "none"}, "notes_on_the_results": {"notes": ["As the Fermi level rises through the gap, the defect's charge seems to go from +1 to −1. (+1/−1) isn't settled: at a charge of 0, the study in r²SCAN, with self-interaction taken out, traps its hole, and the hybrid binds it less than that study does, and by under 0.6 eV if at all, on a structure from that study. Whatever that state's energy, the charges +1 and −1 cross 0.62 eV above the valence-band top and 5.09 eV below the conduction-band bottom, so the acceptor level is at least that deep. The charge of +1 may not be stable at all, since the state at a charge of 0 may lie lower.", "Counting from the valence-band top, the study from r²SCAN's energies, in the same gap, has (+1/0) unsettled at 0.17 eV; (0/−1) at 0.89 eV. That study's energy at a charge of 0 isn't plain r²SCAN's, whose self-interaction tends to spread a carrier. The trapped hole's energy is taken from its orbital, as calculated in the same structure without that carrier.", "At a charge of −1, it has 6 O at 2.10 Å, where Sc had 6 O at 2.09 Å. At a charge of +1, it has 6 O at 1.95 to 2.15 Å, where Sc had 6 O at 2.09 Å, and one O atom has moved 1.2 Å off its site, and two O have formed a bond of 1.54 Å.", "At a charge of +1, HSE06 leaves a force of 1.3 eV/Å, net of any in the perfect cell, on an atom, so that state might gain up to some tenths of an eV by relaxing. With self-interaction taken out, the study in r²SCAN traps a hole 0.89 eV from the valence-band top, at a charge of 0. Methods can differ by half an eV or more on such a carrier, even on one structure.", "These further numbers aren't settled. A state at a charge of 0 isn't counted, since a carrier is bound less than in r²SCAN with its self-interaction taken out. If it is counted, then by HSE06's own states, at +1, 0 and −1, the metastable (0/−1) lies 0.44 eV above the valence-band top.", "HSE06 often makes so wide a gap too narrow, by a few tenths of an eV or, in the widest, by over 2 eV, so levels may lie further from one edge or both than is given, and one just inside the true gap may be missed."]}, "run_times": {"this_property": ["Our DFT code, r²SCAN single point (20 atoms, 36 k-points): 11 s on 4 vCPUs (Intel Xeon 6975P-C).", "Our DFT code, HSE06 single point with band energies (20 atoms, 24 k-points, bands at 3 k-points): 95 s on 16 vCPUs (Intel Xeon).", "Our DFT code, r²SCAN single point with band energies (20 atoms, 80 k-points, bands at 4 k-points): 30 s on 4 vCPUs (Intel Xeon).", "Our DFT code, r²SCAN DFPT Γ-point phonons, permittivity and Born charges with their ground state (20 atoms, 36 k-points, further k-points of its own for the field's response): 43 s on 16 vCPUs (AMD EPYC).", "pydefect, finite-size charge corrections, 22 runs: 2 to 3 s each on 4 vCPUs, summing to 48 s.", "Its runs, timed or not, include those on the perfect crystal, and the semilocal search for the defect's structures."]}}